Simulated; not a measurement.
{"formula": "CaYPt2Ga4", "space_group": "Amm2", "property": "plasma frequency and Fermi velocity", "method": {"name": "r²SCAN", "program": "The DFT code and BoltzTraP2 26.3.1", "known_error": "In our tests on 28 metals, its plasma frequencies missed the measured ones by 13% in the median and were mostly too high, most of all in the magnets Fe and FeSn, at 1.7 and 2.6 times the measured."}, "notes": ["BoltzTraP2 interpolated the bands from 630 irreducible k-points. The sums over the Fermi surface are at 300 K, without spin–orbit coupling. The plasma frequency is Drude's, unscreened. All electrons are taken to have one mean free path λ, which isn't calculated. Correlations that make electrons heavier are left out."], "values": {"plasma_frequency_eV": 4.66, "rms_fermi_velocity_1e5_m_per_s": 6.1, "resistivity_times_mean_free_path_1e-16_ohm_m2": 15.0, "lowest_plasma_frequency_eV": 3.97, "highest_plasma_frequency_eV": 5.55, "resistivity_times_mean_free_path_along_best_axis_1e-16_ohm_m2": 10.7, "resistivity_times_mean_free_path_along_worst_axis_1e-16_ohm_m2": 21.7}, "structure": {"cell": {"a": 6.723, "b": 4.33, "c": 10.204}, "sites": [["Ca", "2a", 0, 0, 0], ["Y", "2b", 0.5, 0, 0.162], ["Pt", "2a", 0, 0, 0.2858], ["Pt", "2b", 0.5, 0, 0.8752], ["Ga", "4c", 0.1955, 0, 0.7161], ["Ga", "4c", 0.3051, 0, 0.4463]], "relaxed_in": "r²SCAN", "starting_structure": "a calculated one from the Open Quantum Materials Database"}, "ground_state": {"method": "r²SCAN", "program": "dft", "energy_above_hull_meV_per_atom": 8, "magnetic_order": "none"}, "notes_on_the_results": {"notes": ["The plasma frequency is 5.55 eV along b, 4.31 along c and 3.97 along a, with a root mean square of 4.66. On their own k-mesh, these sums have 0.41 states per eV and atom at the Fermi level.", "The resistivity times λ is 10.7 × 10⁻¹⁶ Ω m² along b, 16.6 along c and 21.7 along a, with a harmonic mean of 15.0."]}, "run_times": {"this_property": ["r²SCAN single point with band energies (8 atoms, 288 k-points, bands at 102 k-points): 31 s on 4 vCPUs (AMD EPYC).", "r²SCAN single point with band energies, 4 runs (8 atoms, 288 k-points): from 20 s (bands at 320 k-points) to 27 s (bands at 630 k-points) on 16 vCPUs (AMD EPYC), summing to 90 s.", "BoltzTraP2, band interpolation and Boltzmann transport, 3 runs (8 atoms): from 8 s (5 bands, 102 irreducible k-points) to 10 s (6 bands, 240 irreducible k-points) on 4 vCPUs (Intel Xeon), summing to 27 s.", "Together these used 28 vCPU-minutes."]}}